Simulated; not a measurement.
{"formula": "TiIrZnGa", "space_group": "F-43m", "property": "orbital make-up of the electronic states", "method": {"name": "r²SCAN, with Löwdin's projections of the states", "program": "our DFT code", "known_error": "In our tests on 61 crystals, our DFT code and VASP agreed within 0.05 eV on a centre and 1 point on a share nine times in ten, but another choice of orbitals often changes a share by 10 to 60% of itself, and typically moves a centre by 0.1 eV, or by 0.3 for an early metal's d and 0.7 for a metal's p."}, "notes": ["Our DFT code projects the states on free atoms' orbitals, made orthogonal by Löwdin's method, and our own script averages over energy, so counts and shares are approximate.", "A shell's centre is the mean energy of the middle 80% of its filled states, over all its element's atoms, and its marks are the means around their 10% and 90% points. Its count includes its share of the bonds, so a formally empty shell has one too.", "In our tests against measurement (in arXiv:1505.05245 and arXiv:2007.11150), r²SCAN put the d states of Zn and Cd 1.6 to 3.2 eV too high.", "Energies are from the valence-band top, and states are counted down to −12 eV, or −17 for Ti 3d, Zn 3d, Ga 4s and Ga 4p. A shell may have gaps between its marks, so its centre is a mean and needn't be a level. Weight in a distant band can pull a mark far out, and the centre too.", "The shares of the highest filled and the lowest empty state are means over any states that are degenerate with them. Those within 0.3 eV can differ, since a flatter band nearby can outweigh that state.", "The rest of the states lies in shells that aren't named, such as most elements' outer s, or in no orbital, as between the atoms. Most metals' empty p shells aren't projected on, so their neighbours' counts and shares take in part of that weight.", "These states are calculated without spin–orbit coupling, which would split Ir 5d.", "The remaining notes are on the crystal's structure and ground state.", "In an intermetallic compound, boride, carbide or silicide of a transition metal, the gap in r²SCAN can be too wide as well as too narrow."], "values": {"filled_shells": {"Ti 3d": {"electrons_per_atom": 3.1, "centre_eV": -2.15, "lower_mark_eV": -5.8, "upper_mark_eV": -0.4}, "Ir 5d": {"electrons_per_atom": 8.1, "centre_eV": -3.22, "lower_mark_eV": -5.2, "upper_mark_eV": -1.6}, "Zn 3d": {"electrons_per_atom": 9.9, "centre_eV": -8.0, "lower_mark_eV": -8.3, "upper_mark_eV": -7.6}, "Ga 4s": {"electrons_per_atom": 1.2, "centre_eV": -7.92, "lower_mark_eV": -9.9, "upper_mark_eV": -3.0}, "Ga 4p": {"electrons_per_atom": 2.9, "centre_eV": -4.0, "lower_mark_eV": -7.5, "upper_mark_eV": -0.8}}, "shares_within_0.3_eV_of_the_valence_band_top_percent": {"Ti 3d": 57, "Ir 5d": 17, "Ga 4p": 17, "Zn 3d": 2, "Ga 4s": 1, "the rest": 7}, "shares_within_0.3_eV_of_the_conduction_band_bottom_percent": {"Ir 5d": 46, "Ti 3d": 29, "Ga 4p": 7, "Ga 4s": 2, "the rest": 16}, "shares_of_the_highest_filled_state_percent": {"Ti 3d": 46, "Ir 5d": 28, "Ga 4p": 18, "Zn 3d": 1, "the rest": 7}, "shares_of_the_lowest_empty_state_percent": {"Ir 5d": 61, "Ti 3d": 20, "Ga 4p": 2, "the rest": 17}}, "structure": {"cell": {"a": 6.123}, "sites": [["Ti", "4a", 0, 0, 0], ["Ir", "4c", 0.25, 0.25, 0.25], ["Zn", "4d", 0.75, 0.75, 0.75], ["Ga", "4b", 0.5, 0.5, 0.5]], "relaxed_in": "r²SCAN", "starting_structure": "a calculated one from the Alexandria database"}, "ground_state": {"method": "r²SCAN", "program": "our DFT code", "energy_above_hull_meV_per_atom": 88, "magnetic_order": "none"}, "run_times": {"this_property": ["Our DFT code, r²SCAN single point with density of states (4 atoms, 8×8×8 k-mesh, 16×16×16 k-mesh for the density of states): 17 s on 4 vCPUs (AMD EPYC)."]}}